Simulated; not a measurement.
{"step": "Hf(N(CH3)2)2Cp(NH)* → Hf(N(CH3)2)Cp(NH)* + N(CH3)2*", "abbreviations": {"Cp": "cyclopentadienyl, C5H5"}, "face": "HfN(100)", "about": "Part of a network of reactions for the thermal atomic layer deposition of HfN on itself. The slab was cut from the crystal at rev-vdW-DF2's lattice (a = 4.529 Å), and is 6.9 Å thick, with its lowest 50% of atoms held and Hf and N outermost. In rev-vdW-DF2 it had the lowest surface energy of 6 endings with the film's own formula, of 6 low-index faces that aren't polar, each in its smallest cell. In rev-vdW-DF2's tests of this slab with Cl, CO and an adatom, a finer k-mesh than the energies' moved an energy of adsorption by up to 0.02 eV (1.1%), a wider cell (where the site was the same) by 0.01 eV (0.6%), and more held layers by 0.07 eV (3.0%), where the percentages are of those energies' mean size. Its low work function can bring the program's warning of density in the vacuum, but 7.5 Å more vacuum moved the energies of NH₃, NH₂ and Br by at most 0.001 eV (0.1% of their binding). Vibrations are taken on a rigid slab, so by the reduced mass the stretch of a bond to one of its N, other than H's, can be a quarter or more too low.", "method": "Plane-wave PAW DFT in our DFT code. rev-vdW-DF2 made the structures and vibrations, from starts that learned potentials proposed, and r²SCAN+rVV10, optB88-vdW and RPBE are single points on those structures. optB88-vdW is close kin to rev-vdW-DF2, so their agreement shows little, and RPBE has no dispersion, so it binds large fragments too weakly. A star marks what is adsorbed. Each fragment is alone in its cell on a clean face, where a film that grows is crowded and rough. Energies are electronic, with no zero-point energy unless they say so. The slab is Hf60N60, with its lowest 60 atoms held, in a cell of 1.54 nm² by 25 Å, with a dipole correction. Its k-mesh is 2×2 shifted for structures and 3×3 shifted for energies, which are extrapolated from a Gaussian smearing of 0.2 eV. Each energy had a search for lower electronic states. rev-vdW-DF2's also tested for a magnet, and the other methods have spin only where it found one. Wavenumbers are with the slab held still, so by the reduced mass the stretch of a bond to one of its atoms is too low, by up to about half where that atom is much the lighter. Reactants and products are each at their lowest found, and apart, from runs that aren't among those timed here. Atoms count as bonded within 1.22 times the sum of their covalent radii plus 0.1 Å, and hollows of different stacking aren't told apart.", "search": "The learned potential PET-MAD began 18 scans and 40 guesses with the bonds half made, and refined the lowest, which it also tried at 24 other places. Another learned potential climbed from 32 copies of the lowest tops. DFT tried 2 of the lowest paths, and a lower one may exist. Moves between sites and conformers are taken to be faster than the step. One calculator jumped between all these structures, which is the likely cause of any warning on its trajectory's energy.", "known_errors": ["Against 15 barriers of small molecules on Ru, Rh, Ir and NiAl, derived from measurements (three are those of functionals that match molecular beams, one of them RPBE), the mean absolute error was 0.41 eV (46% of the mean size) in rev-vdW-DF2, 0.50 (55%) in r²SCAN+rVV10, 0.35 (39%) in optB88-vdW and 0.16 (18%) in RPBE. On average rev-vdW-DF2 put the 7 from the gas 0.56 eV (77%) too low, the 5 splittings on the surface 0.29 eV (31%) too low and the 3 recombinations 0.28 eV (22%) too high. In rev-vdW-DF2, 29 differences between them of over 0.2 eV (0.87 on average) were 58% off, and 86% had the right sign. So rev-vdW-DF2 missed our pass mark (0.2 eV and 25%, with differences under 50% off and 85% right in sign). RPBE met it. Trends between faces are barely tested. No measured case had a halogen, a precursor or a large ligand, or was on Mo or a silicide.", "In all 26 whole reactions that were checked against tabulated enthalpies (of metal halides, carbonyls and RuO₄), all four methods put the way from the gaseous precursor to the film too far uphill, by a mean 1.6 to 1.9 eV a molecule (47% to 57% of the mean size). Their spread doesn't show this error, and how it's shared among the steps is unknown.", "A random 162 steps were searched again on PET-MAD alone, about three times as hard and from another seed. In rev-vdW-DF2 its top was over 0.1 eV lower (about 14% of a typical barrier) in 24, and that much higher in 11. Only 10 of the lower ones were converged saddles that lead to the products, and those were at most 0.5 eV lower.", "As a test of the program alone, VASP made r²SCAN+rVV10 single points on the same structures for 1099 steps of smaller fragments without spin. Its barriers differed from our DFT code's by a mean 0.004 eV (0.6% of their mean size), and by at most 0.03."], "outcome": "The top is a saddle that was converged on DFT's forces, with a negative curvature along its mode. DFT relaxations from its two sides gave the structures before and after it. Those could stop at 0.05 eV/Å, so either may be a shelf and no true minimum.", "top_above_the_reactants_eV": {"rev-vdW-DF2": 0.48, "r²SCAN+rVV10": 0.53, "optB88-vdW": 0.48, "RPBE": 0.44, "range": "0.09 eV, 19% of their mean size (0.05 eV without RPBE)"}, "reaction_energy_eV": {"rev-vdW-DF2": -0.16, "r²SCAN+rVV10": -0.07, "optB88-vdW": -0.15, "RPBE": -0.68, "range": "0.61 eV, 230% of their mean size (0.09 eV without RPBE)", "signs": "agree"}, "rates": {"about": "By transition-state theory, at kT/h over the highest in free energy of the top and the two sides, with no tunnelling, diffusion or count of equivalent paths. Where two fragments meet, a constant is per site, and is to be multiplied by both coverages. The adsorbate's atoms vibrate harmonically on a rigid slab, with imaginary modes and those under 50 cm⁻¹ raised to that, which understates the entropy of what is loosely bound.", "°C": [200, 300, 400], "forward": {"rev-vdW-DF2_zero_point_change_to_the_top_eV": -0.07, "rev-vdW-DF2_prefactor_over_the_top_at_300_°C_per_s": "1.4e+13", "log10_rate_constant_per_s": {"rev-vdW-DF2": [8.7, 9.5, 10.1], "r²SCAN+rVV10": [8.2, 9.1, 9.8], "optB88-vdW": [8.7, 9.5, 10.1], "RPBE": [9.1, 9.8, 10.4], "range": [0.9, 0.7, 0.6], "range_without_RPBE": [0.5, 0.4, 0.3]}}, "backward": {"rev-vdW-DF2_zero_point_change_to_the_top_eV": 0.04, "rev-vdW-DF2_prefactor_over_the_top_at_300_°C_per_s": "3.4e+10", "log10_rate_constant_per_s": {"rev-vdW-DF2": [3.4, 4.6, 5.5], "r²SCAN+rVV10": [3.8, 5.0, 5.7], "optB88-vdW": [3.5, 4.7, 5.5], "RPBE": [-1.8, 0.3, 1.8], "range": [5.6, 4.7, 3.9], "range_without_RPBE": [0.4, 0.4, 0.2]}}}, "in_rev-vdW-DF2": {"apart": {"Hf(N(CH3)2)2Cp(NH)*": "Hf to 4 Hf and 1 N; N to 1 Hf (×3)", "Hf(N(CH3)2)Cp(NH)*": "Hf to 4 Hf and 1 N; N to 1 Hf (×2)", "N(CH3)2*": "N to 1 Hf"}, "along_the_path": {"before": {"eV_against_the_top_on_the_structures_mesh": -0.46, "parting_Hf1–N15_Å": 2.46, "bonded": "Hf to 4 Hf and 1 N; N to 1 Hf (×3)"}, "top": {"eV_against_the_top_on_the_structures_mesh": 0.0, "parting_Hf1–N15_Å": 3.62, "bonded": "Hf to 4 Hf and 1 N; N to 1 Hf (×3)"}, "after": {"eV_against_the_top_on_the_structures_mesh": -0.78, "parting_Hf1–N15_Å": 5.09, "bonded": "Hf to 4 Hf and 1 N; N to 1 Hf (×3)"}}, "at_the_top": {"bonds_to_the_slab_Å": {"Hf1–N(s)": [2.26], "Hf1–Hf(s)": [3.17, 3.2, 3.29, 3.41], "N6–Hf(s)": [2.31], "N15–Hf(s)": [2.25], "N30–Hf(s)": [2.08]}, "own_bonds_Å": {"Hf1–N6": 2.24, "C2–N6": 1.47, "N6–C7": 1.47, "C11–N15": 1.45, "N15–C16": 1.45, "Hf1–C20": 2.58, "Hf1–C22": 2.55, "C20–C22": 1.42, "Hf1–C24": 2.5, "C22–C24": 1.42, "Hf1–C26": 2.5, "C24–C26": 1.42, "Hf1–C28": 2.55, "C20–C28": 1.42, "C26–C28": 1.43, "Hf1–N30": 2.04}, "bader_charge_e": -1.21, "bader_charges_e": {"Hf1": 1.86, "C2": 0.3, "N6": -1.19, "C7": 0.29, "C11": 0.32, "N15": -1.14, "C16": 0.35, "C20": -0.13, "C22": -0.15, "C24": -0.15, "C26": -0.18, "C28": -0.17, "N30": -1.42}, "work_function_eV": {"clean": 2.87, "with_it": 2.86}, "d_band_centre_of_the_bonded_atoms_when_clean_eV": 1.44, "largest_move_of_a_slab_atom_Å": 0.3, "wavenumbers_cm-1": "99i 46 67 74 80 100 113 125 142 177 180 193 213 226 240 255 258 259 265 270 277 285 299 319 370 437 482 487 495 521 566 600 603 678 748 755 771 828 834 847 875 905 910 1001 1007 1021 1024 1049 1053 1057 1061 1095 1099 1108 1123 1130 1179 1202 1244 1356 1357 1362 1368 1381 1384 1391 1404 1407 1423 1423 1426 1426 1440 1462 1474 2570 2709 2730 2781 2845 2862 2882 2900 2906 2995 3003 3033 3122 3131 3148 3162 3182 3422", "structure_Å": "Hf1 0.00 0.00 2.34; C2 2.54 1.98 2.71; H3 3.07 1.05 2.47; H4 3.08 2.84 2.24; H5 2.61 2.16 3.80; N6 1.15 1.93 2.26; C7 0.45 3.09 2.84; H8 -0.59 3.11 2.52; H9 0.96 4.04 2.53; H10 0.49 3.07 3.94; C11 -3.64 -1.92 2.63; H12 -3.67 -0.85 2.37; H13 -4.65 -2.37 2.37; H14 -3.63 -2.00 3.74; N15 -2.52 -2.58 2.01; C16 -2.29 -3.85 2.68; H17 -2.18 -3.73 3.78; H18 -3.11 -4.59 2.52; H19 -1.36 -4.33 2.33; C20 1.24 -0.12 4.61; H21 1.93 0.65 4.93; C22 -0.15 -0.14 4.89; H23 -0.71 0.62 5.43; C24 -0.68 -1.34 4.34; H25 -1.72 -1.64 4.39; C26 0.38 -2.05 3.71; H27 0.31 -3.02 3.22; C28 1.57 -1.29 3.88; H29 2.56 -1.58 3.54; N30 -1.84 0.88 2.22; H31 -2.44 1.11 3.02; Hf(s) 1.81 -1.37 -0.04; Hf(s) -1.39 -2.16 0.11; Hf(s) -2.10 1.02 0.16; Hf(s) 1.05 1.80 -0.04; N(s) -0.17 -0.16 0.09"}}, "notes": ["Whatever has over nine atoms other than H is in a wider cell than the rest. Each energy is taken against its own cell's clean slab."], "run_times": ["a search for a fragment's poses with the learned potential PET-MAD (151 atoms): 1,098 s on 16 vCPUs (Intel Xeon).", "a search for a step's saddles with the learned potential PET-MAD (151 atoms): 1,825 s on 16 vCPUs (AMD EPYC).", "rev-vdW-DF2 search for a saddle and its ends in our DFT code, with the learned potential PET-MAD choosing the steps, 2 runs (151 atoms): 2,319 to 2,943 s each on 16 vCPUs (Intel Xeon).", "rev-vdW-DF2 relaxation of a slab in our DFT code (120 atoms): 125 s on 16 vCPUs (AMD EPYC).", "a run of our DFT code that needed more memory, 2 runs (120 to 151 atoms): 573 to 1,107 s each on 16 vCPUs (Intel Xeon).", "rev-vdW-DF2 single point on a slab in our DFT code, with a search for lower electronic states, 2 runs (120 to 151 atoms): 558 to 928 s each on 32 vCPUs (AMD EPYC).", "r²SCAN+rVV10 single point on a slab in our DFT code, with a search for lower electronic states, 2 runs (120 to 151 atoms): 527 to 899 s each on 16 vCPUs (AMD EPYC, Intel Xeon).", "optB88-vdW single point on a slab in our DFT code, with a search for lower electronic states, 2 runs (120 to 151 atoms): 219 to 625 s each on 16 vCPUs (AMD EPYC, Intel Xeon).", "RPBE single point on a slab in our DFT code, with a search for lower electronic states, 2 runs (120 to 151 atoms): 162 to 306 s each on 16 vCPUs (AMD EPYC, Intel Xeon).", "rev-vdW-DF2 single point on a slab in our DFT code, with a search for lower electronic states (120 atoms): 70 s on 16 vCPUs (AMD EPYC).", "searches for saddles and their ends with a learned potential, and not DFT (151 atoms): 27 s on one shared H100.", "rev-vdW-DF2 force constants of an adsorbate by finite differences in our DFT code, 6 runs (151 atoms): 1,528 to 4,912 s each on 16 vCPUs (AMD EPYC, Intel Xeon)."]}